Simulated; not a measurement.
{"formula": "NaLiU2S5", "space_group": "I4/m", "property": "effective masses", "method": {"name": "r²SCAN without spin–orbit coupling or phonons, as the bare bands' conductivity masses, averaged over each edge's carriers at 300 K", "program": "The DFT code and BoltzTraP2 26.3.1"}, "notes": ["A carrier's mass is the harmonic mean over directions.", "The distance to the next band is the least at one k-point, among the states within 0.1 eV of the edge.", "The masses are averaged over magnetic domains.", "The moments are held in their order, which a real crystal may have lost at 300 K. Another order, even of nearly the same energy, can halve or double a heavy mass.", "Values are capped at 50 mₑ. A heavier mass is only rough, and the interpolation's noise can make it far too light.", "In reality an actinide's 5f bands are much changed by spin–orbit coupling and by correlation, which are left out, so the figures for any edge that is made of them are only a rough guide.", "The remaining notes are on the crystal's structure and ground state.", "A partly filled 5f shell has several states in r²SCAN, and a calculation can end in one that is up to 0.1 eV per atom above the lowest, with another gap and another ranking of the magnetic orders. An order of the 5f electrons can distort a crystal far more here than it really does: in our tests it strained a cubic one by 3.5%.", "The ground state's moments on uranium are the spins alone, without the orbital moments that spin–orbit coupling brings. The real moments on uranium, and their order, may be quite different, or they may vanish.", "r²SCAN puts the filled 5f levels of uranium too high and the empty ones too low, so the real gap may be much wider than r²SCAN's.", "With spin–orbit coupling a gap in r²SCAN is usually too narrow, so it needn't be nearer the real one than the gap without.", "r²SCAN can choose the wrong magnetic order, or give one to a crystal that really has none."], "caution": "Some of these results are doubtful; see the notes after them.", "structure": {"cell": {"a": 7.635, "c": 13.714}, "sites": [["Na", "4e", 0, 0, 0.2266], ["Li", "4d", 0, 0.5, 0.25], ["U", "8h", 0.1642, 0.3383, 0], ["S", "2a", 0, 0, 0], ["S", "2b", 0, 0, 0.5], ["S", "16i", 0.1449, 0.6476, 0.1249]], "relaxed_in": "r²SCAN", "starting_structure": "a calculated one from the Alexandria database"}, "values": {"electron_mass_mₑ": 10, "electron_masses_by_direction_mₑ": {"in the ab plane": 7.2, "along c": "over 50"}, "electron_density_of_states_mass_mₑ": 6.2, "effective_density_of_conduction_states_at_300_K_per_cm3": 3.9e+20, "distance_to_the_next_conduction_band_of_its_spin_eV": 0.0, "hole_mass_mₑ": 6.8, "hole_masses_by_direction_mₑ": {"in the ab plane": 5.0, "along c": 26}, "hole_density_of_states_mass_mₑ": 4.6, "effective_density_of_valence_states_at_300_K_per_cm3": 2.5e+20, "distance_to_the_next_valence_band_of_its_spin_eV": 0.09}, "ground_state": {"method": "r²SCAN", "program": "dft", "energy_above_hull_meV_per_atom": 69, "magnetic_order": "antiferromagnetic"}, "notes_on_the_results": {"notes": ["Electrons: 7.21 mₑ in the ab plane and 79 along c, with a harmonic mean of 10.3. Their density-of-states mass, with all bands and valleys, is 6.19 mₑ. At the edge's own wavevector, the next band of its spin lies 0.14 eV higher. Among the states within 0.1 eV of the edge, that vertical distance falls to zero.", "HSE06 puts a band edge in another valley, so the masses may differ from these.", "The gap of these bands, 0.65 eV, is well under HSE06's, 1.84, so their edges may be other states than the real ones, or have other shapes.", "The magnetic cell is twice as large as the crystal's primitive cell. That folds the bands, so the next band can be the same one, brought from another wavevector.", "The remaining notes are on the crystal's structure and ground state.", "The crystal's relaxation began in space group I4/mcm with 18 atoms in the primitive cell, and didn't keep that symmetry.", "The ground state's band edges weren't searched for again with spin–orbit coupling, so its gap with that may be too wide."], "on_the_method": {"known_error": "We have no test on magnets or on bands as narrow as its electrons' and holes', whose masses depend strongly on the functional, and whose real carriers often hop as small polarons."}}, "run_times": {"this_property": ["r²SCAN single point with band energies, 6 runs (36 atoms, 63 k-points, spin-polarised): from 92 s (bands at 22 k-points) to 7.2 min (bands at 160 k-points) on 16 vCPUs (Intel Xeon), summing to 28 min.", "BoltzTraP2, band interpolation and Boltzmann transport (36 atoms, 38 bands, 129 irreducible k-points): 5 s on 4 vCPUs (Intel Xeon).", "Together these used 7.5 vCPU-hours."]}}